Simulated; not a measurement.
{"formula": "Ca2Ga2Ge", "space_group": "C2/m", "property": "relaxed structure and formation energy", "method": {"name": "r²SCAN", "program": "dft", "known_error": "On alloys and other crystals with few anions or none in our tests, it missed measured formation enthalpies by 0.05 eV per atom and volumes by 1.5% on average. Its competing phases and elements may have used any of our builds. Put on one zero, their energies agreed within 0.13 meV per atom in nine of ten, but about one magnetic run in fifty ended in another state."}, "notes": ["A learned potential took the relaxation's first steps, and DFT finished it. No distortion of lower symmetry was looked for, except any that an order of spins or orbitals brings, so the crystal may be unstable against one.", "The hull is built from a list of measured and predicted phases of these elements, in the same method. Most of those were relaxed by a learned potential and then loosely by DFT, which in a few left the potential's cell as it was.", "The states at the Fermi level are averaged over about 0.1 eV.", "A label such as Ca1 counts that element's sites, in the structure's order.", "The formation energy is relative to fcc Ca, α-Ga and diamond Ge.", "Our list of phases has no other structure of this formula, so none was compared."], "values": {"formation_energy_eV_per_atom": -0.544, "energy_above_hull_meV_per_atom": 131, "cohesive_energy_eV_per_atom": 3.29, "band_gap_eV": 0.0, "states_at_fermi_level_per_eV_per_atom": 0.27, "unenhanced_sommerfeld_coefficient_mJ_per_K2_per_mol_of_atoms": 0.64, "density_g_per_cm3": 4.23, "volume_Å3_per_atom": 22.95, "magnetic_order": "none", "dimensions_of_bonding": 3, "is_polar": false, "nearest_neighbours_Å": {"Ga–Ga": 2.6, "Ga–Ge": 2.6, "Ca–Ga": 3.09, "Ca–Ge": 3.11}, "neighbours": {"Ca1": "4 Ge (1 at 3.11, 2 at 3.18 and 1 at 3.46 Å), 7 Ga (4 at 3.16 and 3 at 3.36 Å) and 4 Ca (1 at 3.63, 1 at 3.74 and 2 at 3.84 Å)", "Ca2": "6 Ga at 3.09 to 3.24 Å, 2 Ge at 3.28 Å and 6 Ca at 3.50 to 3.92 Å", "Ga1": "3 Ge (1 at 2.65 and 2 at 2.68 Å), 1 Ga at 2.76 Å and 6 Ca (2 at 3.16, 1 at 3.24 and 3 at 3.36 Å)", "Ga2": "1 Ga at 2.60 Å, 1 Ge at 2.60 Å (Ga–Ga–Ge 110°) and 7 Ca at 3.09 to 3.18 Å", "Ge": "4 Ga (1 at 2.60, 1 at 2.65 and 2 at 2.68 Å) and 6 Ca at 3.11 to 3.46 Å"}, "shortest_distances_of_other_pairs_Å": {"Ge–Ge": 3.86}, "lowest_mixture_of_other_formulas": [{"formula": "Ca3Ga2Ge2", "space_group": "Immm", "share_of_atoms": 0.7, "formation_energy_eV_per_atom": -0.706, "structure_is_by_analogy": true}, {"formula": "CaGa2", "space_group": "P6_3/mmc", "share_of_atoms": 0.3, "formation_energy_eV_per_atom": -0.601, "structure_is_from": "the Materials Project"}], "energy_above_that_mixture_meV_per_atom": 131}, "structure": {"cell": {"a": 10.598, "b": 4.58, "c": 10.625, "beta": 117.14}, "sites": [["Ca", "4i", -0.0004, 0, 0.1758], ["Ca", "4i", 0.1834, 0, 0.6071], ["Ga", "4i", 0.3546, 0, 0.9496], ["Ga", "4i", 0.4764, 0, 0.6096], ["Ge", "4i", 0.2849, 0, 0.1591]], "relaxed_in": "r²SCAN", "before_relaxation": {"source": "a calculated one from the Alexandria database", "space_group": "C2/m", "cell": {"a": 10.828, "b": 4.522, "c": 10.719, "beta": 116.49}, "sites": [["Ca", "4i", 0.0031, 0, 0.177], ["Ca", "4i", 0.1843, 0, 0.6075], ["Ga", "4i", 0.3547, 0, 0.9499], ["Ga", "4i", 0.4726, 0, 0.6081], ["Ge", "4i", 0.2893, 0, 0.1646]]}}, "notes_on_the_results": {"notes": ["No moments survive from a start with parallel spins.", "It has no gap, as the valence and conduction bands overlap, by at least 0.37 eV."]}, "run_times": {"relaxation_and_ground_state": ["The learned potential PET-MAD, first guess at the structure, which DFT may not use (10 atoms): 8 s on 4 vCPUs (AMD EPYC).", "r²SCAN single point, 2 runs (10 atoms): 15 s (192 k-points, light settings) and 20 s (48 k-points, spin-polarised) on 4 vCPUs (Intel Xeon).", "r²SCAN single point, 2 runs (10 atoms): 8 s (192 k-points, spin-polarised, light settings) and 17 s (450 k-points) on 16 vCPUs.", "r²SCAN relaxation (10 atoms, 200 k-points, 8 steps): 13 s on 16 vCPUs (AMD EPYC).", "r²SCAN single point with band energies, 3 runs (10 atoms, 240 k-points): from 7 s (bands at 78 k-points) to 13 s (bands at 278 k-points) on 16 vCPUs (AMD EPYC), summing to 28 s.", "Together these used 20 vCPU-minutes."]}}